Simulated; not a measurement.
{"formula": "CsAuH4", "space_group": "C2/c", "property": "electric field gradients and quadrupole couplings", "method": {"name": "r²SCAN", "program": "dft", "known_error": "These runs use's own PAW data, which differ from the ground state's."}, "notes": ["The gradients are for atoms at rest. Vzz is the tensor's principal value of largest size. A coupling is the size of eQVzz/h, for the isotope's tabulated quadrupole moment Q (Stone, IAEA, INDC(NDS)-0833, 2021). A site's number counts its element's sites in the structure's order.", "Spin–orbit coupling is left out, which can move the gradients at and beside Au. In our tests it moved some heavy elements' by next to nothing, and Bi's in Bi₂Se₃ by over half.", "Our tests had no ²H.", "The remaining notes are on the crystal's structure and ground state.", "The gap in r²SCAN is typically 20 to 30% too narrow, by our tests."], "structure": {"cell": {"a": 10.352, "b": 5.63, "c": 8.846, "beta": 108.93}, "sites": [["Cs", "4e", 0, 0.213, 0.25], ["Au", "4c", 0.25, 0.25, 0], ["H", "8f", 0.0861, 0.2979, 0.9338], ["H", "8f", 0.2231, 0.0107, 0.0893]], "relaxed_in": "r²SCAN", "starting_structure": "a calculated one, made by putting other elements into a structure from the Materials Project or the Crystallography Open Database and relaxing it with the learned potential PET-OMat"}, "values": {"sites": {"Cs": {"Vzz_1e21_V_per_m2": 1.54, "asymmetry": 0.12, "isotope": "133Cs", "quadrupole_coupling_size_MHz": 0.128, "highest_NQR_line_MHz": 0.027}, "Au": {"Vzz_1e21_V_per_m2": 97.9, "asymmetry": 0.01, "Vzz_axis": "at 90° to the line to its nearest atom, an H", "isotope": "197Au", "quadrupole_coupling_size_MHz": 1295, "highest_NQR_line_MHz": 648}, "H1": {"Vzz_1e21_V_per_m2": 1.23, "asymmetry": 0.03, "isotope": "2H", "quadrupole_coupling_size_MHz": 0.085, "highest_NQR_line_MHz": 0.065}, "H2": {"Vzz_1e21_V_per_m2": 1.22, "asymmetry": 0.03, "isotope": "2H", "quadrupole_coupling_size_MHz": 0.084, "highest_NQR_line_MHz": 0.064}}}, "ground_state": {"method": "r²SCAN", "program": "dft", "energy_above_hull_meV_per_atom": 36, "magnetic_order": "none"}, "notes_on_the_results": {"notes": ["Among the atoms of Au, Vzz lies along 2 different directions.", "By Löwdin's projections in the DFT code, Au's d orbitals hold 9.41 electrons, and dxy + dx²−y² − (dxz + dyz)/2 − dz² is −0.39, with z along the axis of Vzz. These counts move charge from anions to cations, so they compare only between sites with like neighbours, and to about 0.03 electron. A positive imbalance makes Vzz more positive, but uneven p orbitals, which aren't counted, often outweigh it.", "The gradient at Au is less sure than the known error says. Those of linear gold(I) were 11 to 38% too small, and those of square-planar gold(III) up to 1.9 mm/s off, most of all where the measured one is near zero."]}, "run_times": {"this_property": ["r²SCAN single point with electric field gradients (12 atoms, 192 k-points): 15 s on 4 vCPUs (Intel Xeon).", "r²SCAN single point (12 atoms, 192 k-points): 28 s on 4 vCPUs (Intel Xeon).", "Together these used 2.9 vCPU-minutes."]}}